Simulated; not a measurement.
{"formula": "Mg2Zn3SeS4", "space_group": "I-4m2", "property": "point defect", "of": {"defect": "N on S's site", "site": ["S", "4f", 0, 0.5, 0.6403]}, "method": {"name": "HSE06 supercell at one k-point, with the atoms held where r²SCAN left them after a search in PBEsol, and corrected for its size", "program": "VASP 6.6.1, with our DFT code for the band gap and the permittivities, and pydefect 0.10.1 for the correction", "known_error": "Only two deep acceptors' levels were checked, which were 0.06 and 0.13 eV deeper than measured; it binds localised holes less deeply than our study in r²SCAN, by up to 2 eV in the widest gaps."}, "notes": ["Only the nearest neighbours are listed, so longer bonds may be left out.", "The remaining notes are on the crystal's structure and ground state.", "The gap in r²SCAN is typically 20 to 30% too narrow, by our tests."], "caution": "Some of these results are doubtful; see the notes after them.", "values": {"host_band_gap_eV": 3.53, "stable_charges": null, "transition_levels": [{"charges": "+2/+1", "above_valence_band_eV": null, "below_conduction_band_eV": null}, {"charges": "+1/0", "above_valence_band_eV": null, "below_conduction_band_eV": null}, {"charges": "0/-1", "above_valence_band_eV": null, "below_conduction_band_eV": null}]}, "structure": {"cell": {"a": 3.917, "c": 27.898}, "sites": [["Mg", "4e", 0, 0, 0.1925], ["Zn", "2a", 0, 0, 0], ["Zn", "4e", 0, 0, 0.4066], ["Se", "2c", 0, 0.5, 0.25], ["S", "4f", 0, 0.5, 0.0467], ["S", "4f", 0, 0.5, 0.6403]], "relaxed_in": "r²SCAN", "starting_structure": "a calculated one, made by putting other elements into a structure from the Materials Project or the Crystallography Open Database and relaxing it with the learned potential PET-OMat"}, "ground_state": {"method": "r²SCAN", "program": "our DFT code", "energy_above_hull_meV_per_atom": 41, "magnetic_order": "none"}, "notes_on_the_results": {"notes": ["Charges from +3 to −1 were calculated, in a supercell of 90 atoms whose images lie 11.7 Å apart. There, at one mean-value k-point, away from Γ, VASP relaxed 17 defect structures with PBEsol, and then, with r²SCAN, the best at each charge that the defect held. A relaxation stops, often at its first step in the second functional, once it is predicted to gain under 4 meV more in the first or 8 meV in the second, and that gain is counted. One that runs out of steps may have up to 50 meV left. The size correction (after Kumagai and Oba) uses a static permittivity of 7.5 to 7.9 by axis. Of two sites it is on the one that is lowest at a charge of −1, by 0.21 eV in PBEsol. Its other charges were started only there, and on another site its levels may differ.", "VASP then ran HSE06 on four of the defect's structures and on the perfect cell, with the atoms held. Those are the states that were stable in r²SCAN or might become so, and the hybrid hasn't tested any other charge. The valence-band top is the perfect cell's highest level, moved by r²SCAN's step from its k-point to the true top, and the gap of 3.5 eV is HSE06's by our DFT code.", "The study in r²SCAN has these doubts. The closed shell at a charge of +1 came out unstable beside a stable open one, from whose structure it wasn't started. So a lower form or spin of it may have been missed, and its energy and levels aren't settled. The hybrid ran only on its structures, so a level beside a charge of +1 isn't settled here either.", "As the Fermi level rises through the gap, the defect's charge seems to go from +2 to +1, then 0, then −1. (+2/+1) isn't settled, and came out 0.23 eV above the valence-band top and 3.29 eV below the conduction-band bottom. (+1/0) isn't settled: at a charge of 0, the study in r²SCAN, with self-interaction taken out, traps its hole, and the hybrid binds it less than that study does, and by under 0.6 eV if at all, on a structure from that study. The charge of +1 may not be stable at all, since the state at a charge of 0 may lie lower. (0/−1) isn't settled: at a charge of 0, the study in r²SCAN, with self-interaction taken out, traps its hole, and the hybrid binds it less than that study does, and by under 0.6 eV if at all, on a structure from that study. Whatever that state's energy, the charges +1 and −1 cross 0.43 eV above the valence-band top and 3.10 eV below the conduction-band bottom, so the acceptor level is at least that deep.", "Counting from the valence-band top, the study from r²SCAN's energies, in the same gap, has (+2/0) unsettled at 0.06 eV; (0/−1) at 0.84 eV. That study's energy at a charge of 0 isn't plain r²SCAN's, whose self-interaction tends to spread a carrier. The trapped hole's energy is taken from its orbital, as calculated in the same structure without that carrier. Not all of that study's levels are settled.", "At a charge of −1, it has 2 Zn at 1.96 Å and 2 Mg at 2.02 Å, where S had 2 Zn at 2.36 Å and 2 Mg at 2.44 Å. At a charge of +1, it has 1 S at 1.83 Å, 2 Zn at 2.03 to 2.07 Å and 1 Mg at 2.11 Å, where S had 2 Zn at 2.36 Å and 2 Mg at 2.44 Å (of which 1 Mg is now 4.02 Å away), and lies 1.1 Å off the site, and one S atom has moved 1.0 Å towards the defect's site. At a charge of +2, with one unpaired electron and 83% of the atoms' spin on one N and one S, it has 1 S at 1.70 Å, 2 Zn at 2.15 Å and 1 Mg at 2.20 Å, where S had 2 Zn at 2.36 Å and 2 Mg at 2.44 Å (of which 1 Mg is now 4.30 Å away), and lies 1.1 Å off the site, and one S atom has moved 1.1 Å towards the defect's site.", "At a charge of +2, HSE06 leaves a force of 1.0 eV/Å, net of any in the perfect cell, on an atom, so that state might gain up to some tenths of an eV by relaxing. With self-interaction taken out, the study in r²SCAN traps a hole 0.84 eV from the valence-band top, at a charge of 0. Methods can differ by half an eV or more on such a carrier, even on one structure.", "That near the valence-band top, and at so high a charge, (+2/+1) may not lie in the gap at all, given the error of the correction for the cell's size.", "These further numbers aren't settled. A state at a charge of 0 isn't counted, since a carrier is bound less than in r²SCAN with its self-interaction taken out. If it is counted, then by HSE06's own states, at +2, +1, 0 and −1, (+1/0) lies 0.33 eV above the valence-band top, and (0/−1) lies 0.54 eV above the valence-band top.", "HSE06 often makes so wide a gap too narrow, by a few tenths of an eV or, in the widest, by over 2 eV, so levels may lie further from one edge or both than is given, and one just inside the true gap may be missed."]}, "run_times": {"this_property": ["Our DFT code, r²SCAN single point (10 atoms, 49 k-points): 7 s on 4 vCPUs (AMD EPYC).", "Our DFT code, HSE06 single point with band energies (10 atoms, 49 k-points, bands at 2 k-points): 62 s on 16 vCPUs (AMD EPYC).", "Our DFT code, r²SCAN single point with band energies (10 atoms, 144 k-points, bands at 4 k-points): 10 s on 4 vCPUs (AMD EPYC).", "Our DFT code, r²SCAN DFPT Γ-point phonons, permittivity and Born charges with their ground state (10 atoms, 81 k-points, further k-points of its own for the field's response): 51 s on 4 vCPUs (AMD EPYC 9R45).", "pydefect, finite-size charge corrections, 30 runs: 2 to 5 s each on 4 vCPUs (AMD EPYC), summing to 86 s.", "Its runs, timed or not, include those on the perfect crystal, and the semilocal search for the defect's structures."]}}